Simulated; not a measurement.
{"formula": "La3Ru4Sn13", "space_group": "Pm-3n", "property": "surface energy and work function", "of": {"face": "(1 1 1)", "terminations": ["3 Sn, with 3 Sn at 1.08 Å beneath it as cut", "3 Sn, with Sn at 0.27 Å and 3 Sn at 1.08 Å beneath it as cut"]}, "method": {"name": "r²SCAN on a slab", "program": "dft", "known_error": "In our r²SCAN tests, work functions were 0.2 eV too low on average and up to 0.7 (37 faces of 16 crystals), and five elements' mean surface energies within 21% of measurement; compounds' are untested."}, "notes": ["The surface stress is rough: in our test on one face of a metal, it went from 0.8 to 1.9 N/m with the mesh and the thickness.", "The cut isn't flat, but goes round some atoms.", "The cut breaks 10.8 La–Sn (3.43 to 3.50 Å), 10.8 Sn–Sn (3.04 to 3.31 Å), 7.2 Ru–Sn (2.67 Å) and 3.6 La–Ru (3.48 Å) bonds per nm², for the two new faces together.", "The slab's two sides differ, so its energy and stress are their means, and any pair of numbers is in the order of the terminations.", "The slab is bare and stoichiometric. A learned potential (PET-OMat) chose its cut and starting positions, from which r²SCAN relaxed it, with its middle held. A reconstruction may have been missed, and no other thickness was tried.", "The values leave out spin–orbit coupling."], "values": {"mean_surface_energy_J_per_m2": 1.14, "work_function_eV": [4.15, 4.09], "mean_tensile_surface_stress_averaged_over_directions_N_per_m": 0.5, "outer_atoms_move_out_from_slab_middle_A": [{"Sn": -0.35}, {"Sn": -0.27}]}, "structure": {"cell": {"a": 9.832}, "sites": [["La", "6c", 0.25, 0, 0.5], ["Ru", "8e", 0.25, 0.25, 0.25], ["Sn", "2a", 0, 0, 0], ["Sn", "24k", 0, 0.1546, 0.2987]], "relaxed_in": "r²SCAN", "starting_structure": "a calculated one from the Materials Project", "slab": {"atoms": 80, "thickness_A": 11.4, "surface_cell": {"a": 13.9, "b": 13.9, "gamma": 60.0}}}, "ground_state": {"method": "r²SCAN", "program": "dft", "energy_above_hull_meV_per_atom": 0, "magnetic_order": "none"}, "notes_on_the_results": {"notes": ["Another cut of this face gives 1.14 J/m², as the mean of its two sides."]}, "run_times": {"this_property": ["The learned potential PET-OMat, first guess at the structure, which DFT may not use (40 atoms): 12 s on 4 vCPUs (AMD EPYC).", "The learned potential PET-OMat, screening and relaxations of candidate slabs, 4 runs: from 77 s (at most 112 atoms, 1 face) to 2.6 min (at most 112 atoms, 3 faces) on 16 vCPUs (AMD EPYC), summing to 8.2 min.", "r²SCAN relaxation in a fixed cell, 6 runs (80 atoms, cell with vacuum): from 3.0 min (16 k-points, 8 steps) to 9.4 min (16 k-points, 9 steps) on 16 vCPUs, summing to 29 min.", "r²SCAN single point, 9 runs: from 77 s (80 atoms, 16 k-points, cell with vacuum) to 6.1 min (80 atoms, 36 k-points, cell with vacuum) on 16 vCPUs, summing to 31 min.", "Together these used 18 vCPU-hours.", "These runs were for 6 cuts of its faces together."]}}